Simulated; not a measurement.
{"formula": "HfTiCo2Ir2Ga2", "space_group": "P-4m2", "property": "plasma frequency and Fermi velocity", "method": {"name": "r²SCAN", "program": "The DFT code and BoltzTraP2 26.3.1", "known_error": "In our tests on 28 metals, its plasma frequencies missed the measured ones by 13% in the median and were mostly too high, most of all in the magnets Fe and FeSn, at 1.7 and 2.6 times the measured."}, "notes": ["BoltzTraP2 interpolated the bands from 324 irreducible k-points. The sums over the Fermi surface are at 300 K, without spin–orbit coupling. The plasma frequency is Drude's, unscreened. All electrons are taken to have one mean free path λ, which isn't calculated. Correlations that make electrons heavier are left out.", "These are the figures of the magnetic order that is given, and can change much with that order.", "The remaining notes are on the crystal's structure and ground state.", "r²SCAN can give a metal moments that are too large, or that the real one lacks, and can choose the wrong order."], "values": {"plasma_frequency_eV": 3.25, "rms_fermi_velocity_1e5_m_per_s": 4.32, "resistivity_times_mean_free_path_1e-16_ohm_m2": 21.6, "lowest_plasma_frequency_eV": 3.19, "highest_plasma_frequency_eV": 3.27, "resistivity_times_mean_free_path_along_best_axis_1e-16_ohm_m2": 21.6, "resistivity_times_mean_free_path_along_worst_axis_1e-16_ohm_m2": 21.6}, "structure": {"cell": {"a": 4.302, "c": 6.135}, "sites": [["Hf", "1a", 0, 0, 0], ["Ti", "1c", 0.5, 0.5, 0.5], ["Co", "2g", 0, 0.5, 0.2608], ["Ir", "2g", 0, 0.5, 0.7399], ["Ga", "1b", 0.5, 0.5, 0], ["Ga", "1d", 0, 0, 0.5]], "relaxed_in": "r²SCAN", "starting_structure": "a calculated one from the Open Quantum Materials Database"}, "ground_state": {"method": "r²SCAN", "program": "dft", "energy_above_hull_meV_per_atom": 0, "magnetic_order": "antiferromagnetic"}, "notes_on_the_results": {"notes": ["The plasma frequency is 3.27 eV in the ab plane and 3.19 along c, with a root mean square of 3.25. On their own k-mesh, these sums have 0.31 states per eV and atom at the Fermi level."]}, "run_times": {"this_property": ["r²SCAN single point with band energies, 3 runs (8 atoms, 768 k-points, spin-polarised): from 22 s (bands at 123 k-points) to 42 s (bands at 324 k-points) on 16 vCPUs (AMD EPYC), summing to 1.8 min.", "BoltzTraP2, band interpolation and Boltzmann transport, 2 runs (8 atoms, 6 bands): 7 s (123 irreducible k-points) and 8 s (324 irreducible k-points) on 4 vCPUs (AMD EPYC).", "Together these used 29 vCPU-minutes."]}}